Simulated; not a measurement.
{"formula": "GaAlO3", "space_group": "R-3c", "property": "random alloy", "of": {"alloy": "(Ga1-xAlx)2O3", "x": 0.5}, "method": {"name": "r²SCAN on a special quasirandom cell of 120 atoms, at 0 K and without the entropy of mixing; the gap is HSE06's without spin–orbit coupling, self-consistent on one k-point, plus what a dense mesh adds in the end members, and with degenerate band edges averaged", "program": "The DFT code, and icet 4.0 for the arrangement", "known_error": "In our tests on crystals other than halides to which it gave 4 to 6 eV, HSE06 missed 14 measured band gaps by 0.4 eV on average, nearly always too narrow, and 28 edges of absorption by as much, either way; in 15 alloys, mostly of tetrahedral semiconductors, its bowing was 0.2 eV off on average."}, "notes": ["The distances are means over each shared site's 6 nearest atoms.", "The formation energy is relative to fcc Al, α-Ga and O₂ molecules.", "Coordinates of k are in the reciprocal axes of the conventional cell."], "structure": {"cell": {"a": 4.874, "c": 13.224}, "sites": [[{"Ga": 0.5, "Al": 0.5}, "12c", 0, 0, 0.1462], ["O", "18e", 0.305, 0, 0.25]], "relaxed_in": "r²SCAN", "starting_structure": "one between the relaxed Ga2O3 and Al2O3, both begun in the structure of Ga2O3, which is a measured one from the Crystallography Open Database"}, "values": {"band_gap_eV": 5.94, "band_gap_with_spin_orbit_eV": 5.94, "gap_type": "indirect", "valence_top_at": "near k = (0.17, 0.17, 0)", "conduction_bottom_at": "Γ", "least_direct_gap_eV": 6.13, "bowing_at_this_x_eV": 1.9, "end_members_gaps_in_this_structure_eV": {"Ga2O3": 4.63, "Al2O3": 8.1}, "mixing_energy_meV_per_atom": 11.6, "interaction_parameter_eV_per_shared_site": 0.116, "formation_energy_eV_per_atom": -2.677, "density_g_per_cm3": 5.3, "volume_Å3_per_atom": 9.07, "volume_above_vegards_law_percent": 0.1, "mean_nearest_neighbour_distances_Å": {"Ga–O": 1.99, "Al–O": 1.93}}, "measured": ["Measured on AlGaO3 (alloy, R-3c): band gap 6.45 eV (film, XPS energy-loss onset)."], "ground_state": {"method": "r²SCAN", "program": "dft", "energy_above_hull_meV_per_atom": 20}, "notes_on_the_results": {"notes": ["The bowing is of the gap from near k = (0.17, 0.17, 0) to Γ, which is 4.63 eV in Ga2O3 and 8.20 in Al2O3.", "Among measured and predicted phases the hull is of Al2O3 (R-3c) and Ga2O3 (C2/m), and lies 8 meV per atom below the end members in this structure, from which the mixing energy is taken.", "The structure is the supercell's average, in Ga2O3's symmetry, and the atoms lie up to 0.09 Å from its sites. A learned potential took the relaxation's first steps, and DFT finished it.", "Another structure of this formula, one from the Materials Project in space group Pna2_1, lies 6 meV per atom above the crystal."]}, "run_times": {"this_property": ["r²SCAN single point, 6 runs (10 atoms): from 5 s (100 k-points, spin-polarised) to 9 s (98 k-points, spin-polarised) on 4 vCPUs, summing to 39 s.", "r²SCAN relaxation, 2 runs (10 atoms): 10 s (100 k-points, 5 steps) and 22 s (98 k-points, 4 steps) on 4 vCPUs (Intel Xeon).", "r²SCAN relaxation (120 atoms, 2×2×2 k-mesh, 4 steps): 3.7 min on 16 vCPUs (Intel Xeon).", "r²SCAN single point with band energies, 6 runs (10 atoms): from 2 s (12 k-points, bands at 3 k-points) to 9 s (98 k-points, bands at 91 k-points) on 4 vCPUs, summing to 27 s.", "r²SCAN single point with band energies (120 atoms, 1 k-point, bands at 7 k-points): 2.7 min on 16 vCPUs (Intel Xeon).", "The learned potential PET-MAD, first guess at the structure, which DFT may not use (10 atoms): 11 s on 4 vCPUs (Intel Xeon).", "The learned potential PET-MAD, relaxations of the shaken end members, with the choice of their supercell (120 atoms): 33 s on 4 vCPUs (Intel Xeon).", "HSE06 single point with band energies, 4 runs (10 atoms, bands at 3 k-points): from 12 s (4×4×4 k-mesh) to 17 s (12 k-points) on 16 vCPUs, summing to 54 s.", "icet and the learned potential PET-MAD, search for a special quasirandom structure, and its relaxation to start DFT from (120 atoms): 53 s on 4 vCPUs (AMD EPYC).", "r²SCAN+SOC single point with band energies, 2 runs (10 atoms, 12 k-points, bands at 3 k-points): 7 to 16 s each on 4 vCPUs (AMD EPYC).", "HSE06 single point with unfolded bands (120 atoms, 1 k-point, bands at 3 k-points): 24 min on 16 vCPUs (Intel Xeon).", "Together these used 8.6 vCPU-hours.", "Its runs, timed or not, include those on its pure end members."]}}